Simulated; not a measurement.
{"formula": "HfAg3Zn12", "space_group": "P4/mmm", "property": "relaxed structure and formation energy", "method": {"name": "r²SCAN", "program": "dft", "known_error": "On alloys and other crystals with few anions or none in our tests, it missed measured formation enthalpies by 0.05 eV per atom and volumes by 1.5% on average. Its competing phases and elements may have used any of our builds. Put on one zero, their energies agreed within 0.13 meV per atom in nine of ten, but about one magnetic run in fifty ended in another state."}, "notes": ["A learned potential took the relaxation's first steps, and DFT finished it. No distortion of lower symmetry was looked for, except any that an order of spins or orbitals brings, so the crystal may be unstable against one.", "The values with spin–orbit coupling rest on a further run, with no atom moved. All the others leave it out.", "The hull is built from a list of measured and predicted phases of these elements, in the same method. Most of those were relaxed by a learned potential and then loosely by DFT, which in a few left the potential's cell as it was.", "In our tests the cohesive energies of 22 transition metals missed by 0.4 eV per atom on average, and a compound carries its elements' errors in proportion.", "The states at the Fermi level are averaged over about 0.1 eV.", "A label such as Ag1 counts that element's sites, in the structure's order.", "The formation energy is relative to hcp Hf, fcc Ag and hcp Zn.", "Our list of phases has no other structure of this formula, so none was compared."], "structure": {"cell": {"a": 4.083, "c": 14.535}, "sites": [["Hf", "1a", 0, 0, 0], ["Ag", "1b", 0, 0, 0.5], ["Ag", "2g", 0, 0, 0.2511], ["Zn", "1c", 0.5, 0.5, 0], ["Zn", "1d", 0.5, 0.5, 0.5], ["Zn", "2h", 0.5, 0.5, 0.26], ["Zn", "4i", 0, 0.5, 0.1316], ["Zn", "4i", 0, 0.5, 0.3774]], "relaxed_in": "r²SCAN", "before_relaxation": {"source": "a calculated one from the Alexandria database", "space_group": "P4/mmm", "cell": {"a": 4.123, "c": 14.884}, "sites": [["Hf", "1a", 0, 0, 0], ["Ag", "1b", 0, 0, 0.5], ["Ag", "2g", 0, 0, 0.2494], ["Zn", "1c", 0.5, 0.5, 0], ["Zn", "1d", 0.5, 0.5, 0.5], ["Zn", "2h", 0.5, 0.5, 0.2603], ["Zn", "4i", 0, 0.5, 0.1296], ["Zn", "4i", 0, 0.5, 0.3764]]}}, "values": {"formation_energy_eV_per_atom": -0.057, "energy_above_hull_meV_per_atom": 51, "cohesive_energy_eV_per_atom": 2.1, "band_gap_eV": 0.0, "states_at_fermi_level_per_eV_per_atom": 0.23, "unenhanced_sommerfeld_coefficient_mJ_per_K2_per_mol_of_atoms": 0.53, "density_g_per_cm3": 8.82, "volume_Å3_per_atom": 15.14, "magnetic_order": "none", "formation_energy_with_spin_orbit_eV_per_atom": -0.058, "band_gap_with_spin_orbit_eV": 0.0, "states_at_fermi_level_with_spin_orbit_per_eV_per_atom": 0.23, "dimensions_of_bonding": 3, "is_polar": false, "nearest_neighbours_Å": {"Zn–Zn": 2.66, "Ag–Zn": 2.68, "Hf–Zn": 2.8}, "neighbours": {"Hf": "12 Zn (8 at 2.80 and 4 at 2.89 Å) [cuboctahedron]", "Ag1 and Ag2": "12 Zn at 2.68 to 2.89 Å [cuboctahedron]", "Zn1": "8 Zn at 2.80 Å and 4 Hf at 2.89 Å [cuboctahedron]", "Zn2 and Zn3": "8 Zn at 2.66 to 2.77 Å and 4 Ag at 2.89 Å [cuboctahedron]", "Zn4": "2 Ag at 2.68 Å, 8 Zn (2 at 2.77, 2 at 2.80 and 4 at 2.89 Å) and 2 Hf at 2.80 Å [cuboctahedron]", "Zn5": "8 Zn (2 at 2.66, 2 at 2.71 and 4 at 2.89 Å) and 4 Ag (2 at 2.71 and 2 at 2.75 Å) [cuboctahedron]"}, "shortest_distances_of_other_pairs_Å": {"Ag–Ag": 3.62, "Hf–Ag": 3.65}, "lowest_mixture_of_other_formulas": [{"formula": "Hf5Zn39", "space_group": "C2/m", "share_of_atoms": 0.55, "formation_energy_eV_per_atom": -0.155, "structure_is_by_analogy": true}, {"formula": "Ag6Zn7", "space_group": "R-3m", "share_of_atoms": 0.292, "formation_energy_eV_per_atom": -0.052, "structure_is_from": "Alexandria"}, {"formula": "AgZn2", "space_group": "Fd-3m", "share_of_atoms": 0.158, "formation_energy_eV_per_atom": -0.048, "structure_is_by_analogy": true}], "energy_above_that_mixture_meV_per_atom": 51}, "notes_on_the_results": {"notes": ["No lower state came from starting with parallel spins."]}, "run_times": {"relaxation_and_ground_state": ["The learned potential PET-MAD, first guess at the structure, which DFT may not use (16 atoms): 12 s on 4 vCPUs (Intel Xeon).", "r²SCAN single point, 4 runs (16 atoms): from 14 s (144 k-points, light settings) to 25 s (144 k-points, spin-polarised, light settings) on 4 vCPUs (Intel Xeon), summing to 81 s.", "r²SCAN single point (16 atoms, 864 k-points): 22 s on 16 vCPUs (Intel Xeon).", "r²SCAN relaxation, 2 runs (16 atoms): 10 s (243 k-points, 6 steps) and 22 s (864 k-points, 5 steps) on 16 vCPUs (AMD EPYC).", "r²SCAN single point with band energies (16 atoms, 196 k-points, bands at 111 k-points): 21 s on 16 vCPUs (Intel Xeon).", "r²SCAN single point with density of states (16 atoms, 98 k-points, 784-point k-mesh for the density of states): 8 s on 16 vCPUs (AMD EPYC).", "r²SCAN+SOC single point with density of states (16 atoms, 98 k-points, 784-point k-mesh for the density of states): 26 s on 16 vCPUs (AMD EPYC).", "Together these used 35 vCPU-minutes."]}}